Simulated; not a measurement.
{"formula": "Cs2SnI6", "space_group": "Fm-3m", "property": "relaxed structure and ground state", "method": {"name": "revPBE+D3", "program": "dft", "in_general": "The crystal is relaxed with density functional theory in a plane-wave PAW code, using revPBE+D3, with spin. That is revPBE, a GGA functional, with the D3(BJ) correction for dispersion forces. DFT starts from a learned potential's guess (PET-MAD or PET-OMat) where that lies near the starting structure, and from the starting structure too where the guess goes far. A few collinear magnetic orders are tried wherever a moment survives, and the relaxation keeps the starting symmetry unless such an order lowers it. All this is at 0 K, for perfectly ordered crystals, without zero-point energy, spin–orbit coupling or a Hubbard U.", "caveats": ["Spin–orbit coupling, which is left out, may narrow or close this gap. In our tests on 207 iodides, pooled over methods from PBE and r²SCAN to hybrids and G₀W₀, it took 0.2 eV off the gap in the median, and up to 0.5."]}, "values": {"volume_Å3_per_atom": 44.45, "density_g_per_cm3": 4.76, "formation_energy_eV_per_atom": -0.934, "band_gap_eV": 0.06, "least_direct_gap_eV": 0.06, "magnetic_order": "none"}, "structure": {"cell": {"a": 11.697}, "sites": [["Cs", "8c", 0.25, 0.25, 0.25], ["Sn", "4a", 0, 0, 0], ["I", "24e", 0.2479, 0, 0]], "relaxed_in": "revPBE+D3", "starting_structure": "a measured one from the Crystallography Open Database", "before_relaxation": {"space_group": "Fm-3m", "cell": {"a": 11.628}, "sites": [["Cs", "8c", 0.25, 0.25, 0.25], ["Sn", "4a", 0, 0, 0], ["I", "24e", 0.2454, 0, 0]]}}, "measured": ["Measured at an unlisted temperature: a = 11.628 Å (Stoumpos et al., Inorganic Chemistry, 2013; COD 4335642). The relaxed volume is 1.8% larger. In the measured cell, the relaxed fractional coordinates put every atom within 0.03 Å of its measured place."], "notes_on_the_results": {"notes": ["Relaxed Cs₂SnI₆: space group Fm-3m, 9 atoms in the primitive cell, 44.45 Å³ per atom, 4.76 g/cm³", "Neighbours: Cs has 12 I at 4.14 Å [CsI₁₂ cuboctahedron]. Sn has 6 I at 2.90 Å [SnI₆ octahedron]. I has 1 Sn at 2.90 Å and 4 Cs at 4.14 Å.", "Formation energy: −0.934 eV per atom, from bcc Cs (space group Im-3m), white Sn (space group I4_1/amd; revPBE+D3 puts this form 96 meV per atom lower than grey Sn) and solid I₂ (space group Cmce).", "Magnetism: no moments survive from a start with parallel spins.", "Band gap (revPBE+D3): 0.06 eV, direct, at Γ. Spin–orbit coupling, which is left out, may narrow or close this gap. In our tests on 207 iodides, pooled over methods from PBE and r²SCAN to hybrids and G₀W₀, it took 0.2 eV off the gap in the median, and up to 0.5."]}, "run_times": {"this_calculation": ["revPBE+D3 single point, 3 runs (9 atoms): from 3 s (4×4×4 k-mesh, light settings) to 8 s (3×3×3 k-mesh, spin-polarised) on 4 vCPUs, summing to 16 s.", "revPBE+D3 relaxation, 3 runs (9 atoms): from 7 s (5×5×5 k-mesh, 2 steps) to 13 s (4×4×4 k-mesh, 5 steps) on 4 vCPUs, summing to 28 s.", "revPBE+D3 single point with band energies, 2 runs (9 atoms, 5×5×5 k-mesh): 5 s (bands at 2 k-points) and 8 s (bands at 29 k-points) on 4 vCPUs.", "s-dftd3, D3 dispersion energies at several volumes (9 atoms): 1 s on 4 vCPUs (Intel Xeon).", "Together these used 3.9 vCPU-minutes."]}}